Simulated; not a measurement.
{"material": "β-Al₁.₂₅Ga₀.₇₅O₃/β-Al₀.₅Ga₁.₅O₃ on β-Al₀.₅Ga₁.₅O₃(001)", "family": "junctions of β-Ga₂O₃'s alloys", "design": {"substrate": "beta-Al0.5Ga1.5O3", "face": "001", "first": "beta-Al1.25Ga0.75O3", "second": "beta-Al0.5Ga1.5O3"}, "junction": "β-Al₁.₂₅Ga₀.₇₅O₃/β-Al₀.₅Ga₁.₅O₃ on β-Al₀.₅Ga₁.₅O₃(001)", "structure": "β-gallia", "substrate": "β-Al₀.₅Ga₁.₅O₃", "face": "(001)", "method": {"program": "dft", "version": "0.2.0 for most permittivities and relaxations of superlattices", "settings": "PAW at 520 eV. Each layer is relaxed in r²SCAN as a strained bulk crystal. Its band edges are those of a dielectric-dependent hybrid, which is PBE0 with its share of exact exchange set once to the inverse of the layer's electronic permittivity in r²SCAN. r²SCAN adds the shifts from a finer k-mesh and from spin–orbit coupling. The potentials at the atoms of an r²SCAN superlattice line up the two layers, whose middles are held while the interfaces relax, and the barriers are the mean of its two interfaces'."}, "check_against_measurements": {"summary": "The barrier for electrons was compared with 10 measured junctions of β-(Al,Ga)₂O₃ on β-Ga₂O₃ (Bhuiyan et al., 2020, 2021 and 2023; Wakabayashi et al., 2018), each a valence offset from photoemission plus measured gaps, with up to 52% Al, which was rounded to eighths. Its mean error was 0.07 eV in a value and 0.12 eV in a change between two junctions, but nine of the ten come from one laboratory and are uncertain by 0.15 to 0.2 eV, and four are on (100), which isn't offered here since its calculated value depends by up to 0.2 eV on where the alloy's cell is cut. The barrier for holes, on which the type of alignment rests, failed its check, and the face's effect, alloys with In or more Al, other substrates and the gaps are unchecked.", "properties": {"barrier for electrons": {"bar": "met", "least_change_taken_as_resolved": "0.2 eV"}}, "failed": {"barrier for holes": "an error in a change of 0.133 eV, against a bar of 0.06 and 0.125 for predicting no change"}}, "warnings": "An alloy is one small ordered cell, the interfaces are undoped, and the atoms don't vibrate. Whether a layer could be grown, or would relax its strain, separate or take another structure, is untested.", "definitions": "The barrier for electrons is the second layer's conduction edge less the first's, and that for holes is the first's valence edge less the second's. Of the four methods, the last is the result, and the only one that the check against measurements speaks of. The substrate only sets the lattice in the plane. Strain is positive under tension, against a lattice that in an alloy is interpolated linearly between calculated ones.", "barriers_from_the_first_layer_into_the_second_eV": {"r²SCAN": {"electrons": -0.697, "holes": 0.039}, "HSE06": {"electrons": -0.659, "holes": -0.002}, "dielectric-dependent hybrid": {"electrons": -0.762, "holes": -0.186}, "that hybrid with spin–orbit coupling": {"electrons": -0.762, "holes": -0.185}}, "calculated_alignment": "straddling (type I)", "layers": [{"material": "β-Al₁.₂₅Ga₀.₇₅O₃", "is_an_ordered_model_of_an_alloy": true, "strains_along_the_cell_vectors_in_the_plane_percent": [1.39, 1.66], "principal_strains_in_the_plane_percent": [1.39, 1.66], "strain_along_the_growth_percent": -0.87, "mean_bonds_A": {"Al–O": 1.946, "Al–O in tetrahedra": 1.792, "Ga–O in tetrahedra": 1.846}, "electronic_permittivity_r2scan": 3.26, "share_of_exact_exchange": 0.307, "orbitals_of_the_edges_r2scan": {"valence": {"O 2p": 0.98, "Al 3p": 0.006, "Ga 4p": 0.007}, "conduction": {"O 2s": 0.306, "O 2p": 0.062, "Al 3s": 0.244, "Ga 4s": 0.378, "Ga 4p": 0.005}}, "gap_eV": {"r²SCAN": 4.028, "HSE06": 5.162, "dielectric-dependent hybrid": 6.494, "that hybrid with spin–orbit coupling": 6.495}, "structure_before_relaxing_A": {"symbols": ["O", "O", "O", "O", "O", "O", "O", "O", "O", "O", "O", "O", "Al", "Al", "Al", "Al", "Al", "Ga", "Ga", "Ga"], "cell": [[12.142, 0.0, 0.0], [0.0, 3.007, 0.0], [-1.360173, 0.0, 5.472034]], "positions": [[1.853811, 0.0, 0.601924], [7.924811, 1.5035, 0.601924], [5.672868, 0.0, 1.406313], [11.743868, 1.5035, 1.406313], [9.447038, 0.0, 2.391279], [3.376038, 1.5035, 2.391279], [1.334789, 0.0, 3.080755], [7.405789, 1.5035, 3.080755], [5.10896, 0.0, 4.065721], [-0.96204, 1.5035, 4.065721], [8.928016, 0.0, 4.87011], [2.857016, 1.5035, 4.87011], [7.586626, 0.0, 1.718219], [1.515626, 1.5035, 1.718219], [3.195201, 0.0, 3.753815], [9.266201, 1.5035, 3.753815], [10.770385, 0.0, 1.121767], [4.699385, 1.5035, 1.121767], [0.011443, 0.0, 4.350267], [6.082443, 1.5035, 4.350267]]}, "structure_after_relaxing_A": {"symbols": ["O", "O", "O", "O", "O", "O", "O", "O", "O", "O", "O", "O", "Al", "Al", "Al", "Al", "Al", "Ga", "Ga", "Ga"], "cell": [[12.142, 0.0, 0.0], [0.0, 3.007, 0.0], [-1.41791, 0.0, 5.474166]], "positions": [[1.764312, 0.0, 0.644008], [7.881996, 1.5035, 0.628169], [5.739403, 0.0, 1.435632], [11.715405, 1.5035, 1.412618], [9.43082, -0.0, 2.354712], [3.30059, 1.5035, 2.380785], [1.32056, 0.0, 3.08134], [7.437887, 1.5035, 3.096293], [4.997924, -0.0, 4.035006], [-1.061762, 1.5035, 4.038625], [8.9692, 0.0, 4.887268], [2.842135, 1.5035, 4.839169], [7.599171, 0.0, 1.731371], [1.450652, 1.5035, 1.733895], [3.150547, -0.0, 3.730602], [9.244463, 1.5035, 3.760312], [10.782703, 0.0, 1.138993], [4.710696, 1.5035, 1.139742], [-0.058073, -0.0, 4.342906], [6.022271, 1.5035, 4.330218]]}}, {"material": "β-Al₀.₅Ga₁.₅O₃", "is_an_ordered_model_of_an_alloy": true, "strains_along_the_cell_vectors_in_the_plane_percent": [0.0, 0.0], "principal_strains_in_the_plane_percent": [0.0, 0.0], "strain_along_the_growth_percent": -0.04, "mean_bonds_A": {"Al–O": 1.941, "Ga–O": 1.989, "Ga–O in tetrahedra": 1.843}, "electronic_permittivity_r2scan": 3.56, "share_of_exact_exchange": 0.281, "orbitals_of_the_edges_r2scan": {"valence": {"O 2p": 0.984, "Ga 3d": 0.011}, "conduction": {"O 2s": 0.307, "O 2p": 0.046, "Al 3s": 0.075, "Ga 4s": 0.56, "Ga 4p": 0.012}}, "gap_eV": {"r²SCAN": 3.371, "HSE06": 4.501, "dielectric-dependent hybrid": 5.546, "that hybrid with spin–orbit coupling": 5.547}, "structure_before_relaxing_A": {"symbols": ["O", "O", "O", "O", "O", "O", "O", "O", "O", "O", "O", "O", "Al", "Ga", "Al", "Ga", "Ga", "Ga", "Ga", "Ga"], "cell": [[12.142, 0.0, 0.0], [0.0, 3.007, 0.0], [-1.381025, 0.0, 5.593022]], "positions": [[1.851517, 0.0, 0.615232], [7.922517, 1.5035, 0.615232], [5.667508, 0.0, 1.437407], [11.738508, 1.5035, 1.437407], [9.437926, 0.0, 2.44415], [3.366926, 1.5035, 2.44415], [1.323049, 0.0, 3.148871], [7.394049, 1.5035, 3.148871], [5.093466, 0.0, 4.155615], [-0.977534, 1.5035, 4.155615], [8.909457, 0.0, 4.977789], [2.838457, 1.5035, 4.977789], [7.580078, 0.0, 1.756209], [1.509078, 1.5035, 1.756209], [3.180897, 0.0, 3.836813], [9.251897, 1.5035, 3.836813], [10.76611, 0.0, 1.146569], [4.69511, 1.5035, 1.146569], [-0.005135, 0.0, 4.446452], [6.065865, 1.5035, 4.446452]]}, "structure_after_relaxing_A": {"symbols": ["O", "O", "O", "O", "O", "O", "O", "O", "O", "O", "O", "O", "Al", "Ga", "Al", "Ga", "Ga", "Ga", "Ga", "Ga"], "cell": [[12.142, 0.0, 0.0], [0.0, 3.007, 0.0], [-1.398956, 0.0, 5.590977]], "positions": [[1.877135, 0.0, 0.618716], [7.864359, 1.5035, 0.645407], [5.711244, -0.0, 1.439078], [11.747509, 1.5035, 1.44477], [9.363548, 0.0, 2.403462], [3.390356, 1.5035, 2.484016], [1.379497, -0.0, 3.187515], [7.352688, 1.5035, 3.106961], [5.0318, 0.0, 4.151899], [-1.004464, 1.5035, 4.146208], [8.865909, -0.0, 4.972262], [2.878685, 1.5035, 4.94557], [7.536525, -0.0, 1.753501], [1.518086, 1.5035, 1.78047], [3.20652, 0.0, 3.837476], [9.224958, 1.5035, 3.810507], [10.737857, 0.0, 1.147074], [4.699772, 1.5035, 1.14132], [0.005188, -0.0, 4.443904], [6.043272, 1.5035, 4.449657]]}}], "superlattice": {"thicknesses_A": {"β-Al₀.₅Ga₁.₅O₃": 14.0, "β-Al₁.₂₅Ga₀.₇₅O₃": 13.7}, "atoms_held": [1, 4, 7, 10, 13, 16, 19, 21, 23, 25, 26, 28, 31, 34, 37, 39, 41, 44, 46, 48, 51, 53, 54, 56, 58, 60, 63, 66, 69, 72, 75, 78, 80, 82, 85, 88, 91, 93, 95, 98], "structure_before_relaxing_A": {"symbols": ["O", "O", "O", "O", "O", "O", "O", "O", "O", "O", "O", "O", "O", "O", "O", "O", "O", "O", "O", "O", "O", "O", "O", "O", "O", "O", "O", "O", "O", "O", "Al", "Al", "Al", "Ga", "Ga", "Ga", "Al", "Al", "Ga", "Ga", "Ga", "Ga", "Ga", "Ga", "Ga", "Ga", "Ga", "Ga", "Ga", "Ga", "O", "O", "O", "O", "O", "O", "O", "O", "O", "O", "O", "O", "O", "O", "O", "O", "O", "O", "O", "O", "O", "O", "O", "O", "O", "O", "O", "O", "O", "O", "Al", "Al", "Al", "Al", "Al", "Al", "Al", "Al", "Al", "Al", "Al", "Al", "Ga", "Ga", "Ga", "Ga", "Ga", "Ga", "Ga", "Ga"], "cell": [[12.142, 0.0, 0.0], [0.0, 3.007, 0.0], [5.099835, 0.0, 27.662858]], "positions": [[1.877135, 0.0, 0.618716], [12.620179, 0.0, 6.209693], [11.221223, 0.0, 11.80067], [7.864359, 1.5035, 0.645407], [6.465403, 1.5035, 6.236384], [5.066447, 1.5035, 11.827361], [5.711244, 0.0, 1.439078], [4.312288, 0.0, 7.030055], [2.913332, 0.0, 12.621032], [11.747509, 1.5035, 1.44477], [10.348553, 1.5035, 7.035747], [8.949597, 1.5035, 12.626724], [9.363548, 0.0, 2.403462], [7.964592, 0.0, 7.994439], [6.565636, 0.0, 13.585416], [3.390356, 1.5035, 2.484016], [1.9914, 1.5035, 8.074993], [12.734444, 1.5035, 13.66597], [1.379497, 0.0, 3.187515], [12.122541, 0.0, 8.778492], [7.352688, 1.5035, 3.106961], [5.953732, 1.5035, 8.697938], [5.0318, 0.0, 4.151899], [3.632844, 0.0, 9.742876], [11.137536, 1.5035, 4.146208], [9.73858, 1.5035, 9.737185], [8.865909, 0.0, 4.972262], [7.466953, 0.0, 10.563239], [2.878685, 1.5035, 4.94557], [13.621729, 1.5035, 10.536547], [7.536525, 0.0, 1.753501], [6.137569, 0.0, 7.344478], [4.738613, 0.0, 12.935455], [1.518086, 1.5035, 1.78047], [12.26113, 1.5035, 7.371447], [10.862174, 1.5035, 12.962424], [3.20652, 0.0, 3.837476], [1.807564, 0.0, 9.428453], [9.224958, 1.5035, 3.810507], [7.826002, 1.5035, 9.401484], [10.737857, 0.0, 1.147074], [9.338901, 0.0, 6.738051], [7.939945, 0.0, 12.329028], [4.699772, 1.5035, 1.14132], [3.300816, 1.5035, 6.732297], [14.04386, 1.5035, 12.323274], [12.147188, 0.0, 4.443904], [10.748232, 0.0, 10.034881], [6.043272, 1.5035, 4.449657], [4.644316, 1.5035, 10.040634], [9.699967, 0.0, 17.358533], [8.282057, 0.0, 22.832699], [3.675651, 1.5035, 17.342694], [14.399741, 1.5035, 22.81686], [13.675058, 0.0, 18.150157], [12.257148, 0.0, 23.624323], [7.50906, 1.5035, 18.127143], [6.09115, 1.5035, 23.601309], [5.224475, 0.0, 19.069237], [15.948565, 0.0, 24.543403], [11.236245, 1.5035, 19.09531], [9.818335, 1.5035, 24.569476], [10.674125, 0.0, 14.321699], [9.256215, 0.0, 19.795865], [7.838305, 0.0, 25.270031], [4.649452, 1.5035, 14.336652], [15.373542, 1.5035, 19.810818], [13.955632, 1.5035, 25.284984], [14.351489, 0.0, 15.275365], [12.933579, 0.0, 20.749531], [11.515669, 0.0, 26.223697], [8.291803, 1.5035, 15.278984], [6.873893, 1.5035, 20.75315], [5.455983, 1.5035, 26.227316], [6.180765, 0.0, 16.127627], [4.762855, 0.0, 21.601793], [15.486945, 0.0, 27.075959], [12.1957, 1.5035, 16.079528], [10.77779, 1.5035, 21.553694], [9.35988, 1.5035, 27.02786], [15.534826, 0.0, 18.445896], [14.116916, 0.0, 23.920062], [9.386307, 1.5035, 18.44842], [7.968397, 1.5035, 23.922586], [12.504112, 0.0, 14.970961], [11.086202, 0.0, 20.445127], [9.668292, 0.0, 25.919293], [6.456028, 1.5035, 15.000671], [5.038118, 1.5035, 20.474837], [15.762208, 1.5035, 25.949003], [6.576358, 0.0, 17.853518], [5.158448, 0.0, 23.327684], [12.646351, 1.5035, 17.854267], [11.228441, 1.5035, 23.328433], [9.295492, 0.0, 15.583265], [7.877582, 0.0, 21.057431], [6.459672, 0.0, 26.531597], [3.233836, 1.5035, 15.570577], [13.957926, 1.5035, 21.044743], [12.540016, 1.5035, 26.518909]]}, "structure_after_relaxing_A": {"symbols": ["O", "O", "O", "O", "O", "O", "O", "O", "O", "O", "O", "O", "O", "O", "O", "O", "O", "O", "O", "O", "O", "O", "O", "O", "O", "O", "O", "O", "O", "O", "Al", "Al", "Al", "Ga", "Ga", "Ga", "Al", "Al", "Ga", "Ga", "Ga", "Ga", "Ga", "Ga", "Ga", "Ga", "Ga", "Ga", "Ga", "Ga", "O", "O", "O", "O", "O", "O", "O", "O", "O", "O", "O", "O", "O", "O", "O", "O", "O", "O", "O", "O", "O", "O", "O", "O", "O", "O", "O", "O", "O", "O", "Al", "Al", "Al", "Al", "Al", "Al", "Al", "Al", "Al", "Al", "Al", "Al", "Ga", "Ga", "Ga", "Ga", "Ga", "Ga", "Ga", "Ga"], "cell": [[12.142, 0.0, 0.0], [0.0, 3.007, 0.0], [5.099835, 0.0, 27.662858]], "positions": [[1.871138, 0.0, 0.628515], [12.620179, 0.0, 6.209693], [11.219413, 0.0, 11.787389], [7.87567, 1.5035, 0.654897], [6.465403, 1.5035, 6.236384], [5.086261, 1.5035, 11.83406], [5.718959, 0.0, 1.442413], [4.312288, 0.0, 7.030055], [2.941482, 0.0, 12.631914], [11.741506, 1.5035, 1.460355], [10.348553, 1.5035, 7.035747], [8.938217, 1.5035, 12.594872], [9.36856, 0.0, 2.400549], [7.964592, 0.0, 7.994439], [6.571366, 0.0, 13.629444], [3.389099, 1.5035, 2.489394], [1.9914, 1.5035, 8.074993], [12.725664, 1.5035, 13.635319], [1.380543, 0.0, 3.192473], [12.122541, 0.0, 8.778492], [7.35569, 1.5035, 3.110069], [5.953732, 1.5035, 8.697938], [5.03235, 0.0, 4.149458], [3.632844, 0.0, 9.742876], [11.138045, 1.5035, 4.15266], [9.73858, 1.5035, 9.737185], [8.865909, 0.0, 4.972262], [7.456856, 0.0, 10.562212], [2.878685, 1.5035, 4.94557], [13.63166, 1.5035, 10.538717], [7.543506, 0.0, 1.76597], [6.137569, 0.0, 7.344478], [4.775958, 0.0, 12.947543], [1.51107, 1.5035, 1.789124], [12.26113, 1.5035, 7.371447], [10.844425, 1.5035, 12.936881], [3.205351, 0.0, 3.841234], [1.807564, 0.0, 9.428453], [9.231544, 1.5035, 3.811647], [7.826002, 1.5035, 9.401484], [10.737638, 0.0, 1.130138], [9.338901, 0.0, 6.738051], [7.91609, 0.0, 12.336364], [4.703194, 1.5035, 1.15853], [3.300816, 1.5035, 6.732297], [14.063585, 1.5035, 12.321055], [12.147188, 0.0, 4.443904], [10.743783, 0.0, 10.027626], [6.043272, 1.5035, 4.449657], [4.64824, 1.5035, 10.045234], [9.687618, 0.0, 17.349804], [8.282057, 0.0, 22.832699], [3.678436, 1.5035, 17.347522], [14.399741, 1.5035, 22.81686], [13.675058, 0.0, 18.150157], [12.25233, 0.0, 23.618173], [7.50906, 1.5035, 18.127143], [6.088191, 1.5035, 23.613603], [5.224475, 0.0, 19.069237], [15.948639, 0.0, 24.534212], [11.236245, 1.5035, 19.09531], [9.821306, 1.5035, 24.575308], [10.69768, 0.0, 14.345653], [9.256215, 0.0, 19.795865], [7.839119, 0.0, 25.272882], [4.620199, 1.5035, 14.322041], [15.373542, 1.5035, 19.810818], [13.944249, 1.5035, 25.267766], [14.363444, 0.0, 15.285406], [12.933579, 0.0, 20.749531], [11.528011, 0.0, 26.230739], [8.276273, 1.5035, 15.24658], [6.873893, 1.5035, 20.75315], [5.447265, 1.5035, 26.259506], [6.162904, 0.0, 16.136197], [4.762855, 0.0, 21.601793], [15.438975, 0.0, 27.008755], [12.210774, 1.5035, 16.081228], [10.77779, 1.5035, 21.553694], [9.369631, 1.5035, 27.037612], [15.534826, 0.0, 18.445896], [14.10147, 0.0, 23.915119], [9.386307, 1.5035, 18.44842], [7.973786, 1.5035, 23.927416], [12.530079, 0.0, 14.977258], [11.086202, 0.0, 20.445127], [9.677384, 0.0, 25.933329], [6.423821, 1.5035, 15.00561], [5.038118, 1.5035, 20.474837], [15.757129, 1.5035, 25.908684], [6.575196, 0.0, 17.856649], [5.158448, 0.0, 23.327684], [12.648614, 1.5035, 17.854177], [11.228441, 1.5035, 23.328433], [9.283499, 0.0, 15.568489], [7.877582, 0.0, 21.057431], [6.465852, 0.0, 26.538105], [3.232844, 1.5035, 15.575225], [13.957926, 1.5035, 21.044743], [12.551474, 1.5035, 26.53806]]}}, "run_times": ["r²SCAN relaxation of a strained layer in the DFT code, 2 runs (20 atoms): 17 to 25 s each on 16 vCPUs (AMD EPYC).", "r²SCAN bands and permittivity of a strained layer in the DFT code, 2 runs (20 atoms): 79 to 109 s each on 16 vCPUs (AMD EPYC, Intel Xeon).", "r²SCAN, HSE06, dielectric-dependent hybrid and spin–orbit levels of a strained layer in the DFT code, 2 runs (20 atoms): 54 to 99 s each on 16 vCPUs (AMD EPYC, Intel Xeon).", "r²SCAN relaxation of the superlattice (100 atoms): 74 s on 16 vCPUs (AMD EPYC)."]}